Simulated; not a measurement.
{"formula": "YPd2Si", "space_group": "Pnma", "property": "barrier to an atom's migration", "of": {"atom": "Pd", "mechanism": "interstitial", "path": "the easiest"}, "method": {"name": "r²SCAN in a supercell, on paths from nudged elastic bands in the learned potential PET-MAD", "program": "The DFT code, with UPET 0.3.1 and ASE 3.30 for the paths", "known_error": ""}, "notes": ["The barrier is the least energy, above the lowest form of one isolated interstitial, at which the hops that were found join into an endless path. The energy to make the interstitial, its binding to other defects, and zero-point motion are left out.", "The supercell has 64 atoms and repeats every 11.0 Å, with the crystal's lattice held. The interstitial is neutral, since the crystal is a metal.", "The potential's own figures, the hops' lengths and the size corrections come from structures that the learned potential PET-MAD relaxed and DFT didn't. The potential was trained on r²SCAN.", "Each energy has its own size correction, for the strain between the defect and its periodic copies, which the potential finds in a cell of 256 atoms.", "The search follows a limited number of forms and hops, and can miss a lower path.", "Fixed settings of the search for hops, unless a run says otherwise: BFGS relaxes the defect's forms to 0.015 eV/Å or for 150 steps, whichever comes first. Each hop is first relaxed halfway along, in up to 5 of the roomiest ways past the atoms in between. Only hops that may bear on a barrier, and a few more, get a band, by one of those ways. Another way gets one only if its middle lies below that band's top, so a lower way can be missed. A band starts with 5 to 9 images between its ends, and has springs of 1 eV/Å² and the improved tangent. FIRE moves it to 0.3 eV/Å or for 25 steps, and then, with its top image climbing and looser limits for the others, to 0.04 eV/Å or for 80 steps. A band that passes a resting place is split there. A top image that hasn't settled is then moved on its own, by BFGS. A hop is given up if its ends relax to other places, if over 0.12 eV/Å is left on its top image, or if an atom jumps over 2.2 Å between images. In a larger cell BFGS relaxes each form and saddle to 0.01 eV/Å or for 110 steps, with a saddle kept from moving along its unstable mode, or along its band if none is found. It counts as lost there if its fastest atom's distance to one of its 4 nearest neighbours changes by over 0.3 Å. Any band still running 120 minutes into the search is stopped, and so is any relaxation at 180 minutes.", "Fixed settings of the denser bands in PET-MAD: up to 12 hops that still have no saddle, and may decide the easiest path or the barrier that was asked for, get such bands from two starts, and keep the lower. Those have 7 to 35 images between their ends, whatever number the run has set, and springs of 5 eV/Å². FIRE moves them whole for up to 250 steps, and only then do their top images climb, by BFGS. They are given up 220 minutes into the search, and in this potential the search's other two limits on time are 180 minutes longer than usual.", "Fixed settings of DFT's correction of a hop: it takes up to 10 quasi-Newton steps, which start from the potential's force constants and move no atom over 0.2 Å. They end once the next is predicted to change the energy by under 0.02 eV, or 0.06 after the last that is allowed, and that change is added. A saddle whose first forces reach 0.15 eV/Å (rms) is also tested by a step off it, if any step is left."], "values": {"barrier_eV": 0.3, "path_crosses_the_crystal": "in the ac plane", "hops_calculated_in_DFT": [{"between": "two like interstitial sites", "atoms_move_by_Å": [2.58, 2.44], "saddle_above_the_lowest_form_eV": 0.3}], "neighbours_of_the_atom_that_moves_farthest": {"at_the_limiting_saddle": "1 Si at 2.27 Å, 4 Pd at 2.44 to 2.82 Å and 2 Y at 2.58 to 2.63 Å", "nearest_other_atom_there": "Si at 2.81 Å", "nearest_Si_there_had_they_not_moved": "1.92 Å"}, "size_correction_in_the_barrier_eV": -0.03, "by_the_learned_potential_alone": {"barrier_eV": 0.36, "energies_along_the_limiting_hop_without_size_correction_eV": [0.0, 0.13, 0.4, 0.35, 0.23, 0.11, 0.0], "limiting_hop_bows_by_Å": 0.4}}, "structure": {"cell": {"a": 7.332, "b": 6.932, "c": 5.516}, "sites": [["Y", "4c", 0.0291, 0.25, 0.1425], ["Pd", "8d", 0.1768, 0.0521, 0.5939], ["Si", "4c", 0.377, 0.25, 0.857]], "relaxed_in": "r²SCAN", "starting_structure": "a calculated one from the Materials Project"}, "ground_state": {"method": "r²SCAN", "program": "dft", "energy_above_hull_meV_per_atom": 0, "magnetic_order": "none"}, "notes_on_the_results": {"notes": ["As the potential relaxes it, without DFT, the interstitial is at (0.00, 0.00, 0.00), with 2 Y at 2.49 Å, 4 Pd at 2.65 to 2.73 Å and 2 Si at 2.66 Å.", "On the potential's interstitial and saddle, r²SCAN found forces of 0.07 eV/Å (rms). Relaxing them in r²SCAN moved atoms by up to 0.07 Å. That took 1 step for the interstitial and 1 step for the saddle.", "Of 6 candidate hops, the potential has a finished band for 5. The search dropped 1 of the 6 beforehand, for lying over about 5 eV halfway or for sliding to another resting place. With no correction for the cell's size, it has the limiting hop's top at 0.40 eV. The lowest hops that this calculation left to the potential are one in which 2 atoms move together, by 3.56 and 2.44 Å, with its top at 1.04 eV; one in which 2 atoms move together, by 3.94 and 2.58 Å, at 1.07 eV; one in which 2 atoms move together, by 3.56 and 2.58 Å, at 1.09 eV.", "Joining hops into one network in all three directions takes 1.08 eV, by a calculation that rests partly on structures which only the potential relaxed.", "In the supercell the potential has 0.40 eV for the saddle that limits its own easiest path, and on the same structures, with no atom moved, a second potential, PET-OMat, has 0.44 eV."]}, "run_times": {"this_property": ["The learned potential PET-MAD, relaxations and nudged elastic bands for an interstitial's hops, then single points of the smaller cell in PET-OMat (65 atoms, at least 5 paths, minima and saddles relaxed again with 257 atoms): 2.9 min on 16 vCPUs (Intel Xeon).", "The learned potential PET-MAD, finite-difference Hessian to precondition DFT's steps, 2 runs (65 atoms): 54 to 55 s each on 4 vCPUs (AMD EPYC).", "r²SCAN single point, 4 runs (65 atoms, 45 k-points): 2.1 min each on 16 vCPUs (AMD EPYC), summing to 8.4 min.", "Together these used 3.2 vCPU-hours."]}}